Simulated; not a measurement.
{"formula": "Pb3Sb2Te2S4", "space_group": "R-3m", "property": "Bader charges", "method": {"name": "r²SCAN+rVV10, with Bader's analysis of the density", "program": "our DFT code", "known_error": "In our tests on over 100 crystals, our DFT code's and VASP's mean charges of an element differed by 0.01 e in the median, and by about 0.3 e at most, in perchlorates, where our DFT code's match a calculation with all the electrons."}, "notes": ["Sites are numbered by element in the order of the structure's list, and are given only where an element's atoms differ by 0.05 e or more.", "A Bader charge is not an oxidation state: in a salt it's usually smaller, and in an alloy it also counts how the atoms share the space.", "Our own script averages the atoms' charges, and gives any maximum of the density on a bond between two like atoms of a non-metal or metalloid to those atoms.", "The values leave out spin–orbit coupling.", "The remaining notes are on the crystal's structure and ground state.", "The ground state's two gaps alone don't show whether spin–orbit coupling has inverted the bands.", "Without spin–orbit coupling, the gap in r²SCAN+rVV10 of a compound of Pb, Bi or Po can be far wider than the real one, as it is in PbTe and Bi₂Te₃.", "With spin–orbit coupling a gap in r²SCAN+rVV10 is usually too narrow, unless the bands are inverted, so it needn't be nearer the real one than the gap without."], "structure": {"cell": {"a": 4.18, "c": 60.897}, "sites": [["Pb", "3a", 0, 0, 0], ["Pb", "6c", 0, 0, 0.2766], ["Sb", "6c", 0, 0, 0.4456], ["Te", "6c", 0, 0, 0.1927], ["S", "6c", 0, 0, 0.0848], ["S", "6c", 0, 0, 0.3617]], "relaxed_in": "r²SCAN+rVV10", "starting_structure": "a calculated one, made by putting other elements into a structure from the Materials Project or the Crystallography Open Database and relaxing it with the learned potential PET-OMat"}, "values": {"mean_charges_e": {"Pb": 1.05, "Sb": 0.83, "Te": -0.37, "S": -1.01}, "charges_of_unlike_sites_e": {"S1": -0.98, "S2": -1.05}, "mean_basin_volumes_Å3": {"Pb": 24.2, "Sb": 23.8, "Te": 39.2, "S": 27.1}}, "ground_state": {"method": "r²SCAN+rVV10", "program": "our DFT code", "energy_above_hull_meV_per_atom": 9, "magnetic_order": "none"}, "run_times": {"this_property": ["Our DFT code, r²SCAN+rVV10 single point with Bader charges (11 atoms, 169 k-points): 44 s on 4 vCPUs (Intel Xeon)."]}}